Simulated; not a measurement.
{"formula": "CrBr3", "space_group": "R-3", "property": "relaxed structure and ground state", "method": {"name": "rev-vdW-DF2", "program": "VASP 6.6.1", "in_general": "The crystal is relaxed with density functional theory in VASP, a plane-wave PAW code, using rev-vdW-DF2, a nonlocal van der Waals functional, with spin. DFT starts from a learned potential's guess (PET-MAD or PET-OMat) where that lies near the starting structure, and from the starting structure too where the guess goes far. A few collinear magnetic orders are tried wherever a moment survives, and the relaxation keeps the starting symmetry unless such an order lowers it. All this is at 0 K, for perfectly ordered crystals, without zero-point energy, spin–orbit coupling or a Hubbard U. VASP gives the energies, forces and stresses, and our own optimiser moves the atoms and the cell, with the stress corrected for the finite cutoff.", "caveats": ["This functional's exchange is a GGA's, which makes a magnetic insulator's gap far too narrow, or closes it. In our test rev-vdW-DF2 gave NiCl₂ 1.0 eV, where HSE06 gave 4.2.", "It is sometimes given in P3, a subgroup of this structure's R-3."]}, "notes": ["This functional's exchange is a GGA's, which makes a magnetic insulator's gap far too narrow, or closes it. In our test rev-vdW-DF2 gave NiCl₂ 1.0 eV, where HSE06 gave 4.2."], "caution": "Some of these results are doubtful; see the notes after them.", "values": {"volume_Å3_per_atom": 26.4, "density_g_per_cm3": 4.59, "formation_energy_eV_per_atom": -0.794, "band_gap_eV": 1.33, "least_direct_gap_eV": 1.4, "magnetic_order": "ferromagnetic", "net_spin_moment_μB_per_formula_unit": 3.0, "largest_atomic_spin_moment_μB": 2.8}, "structure": {"cell": {"a": 6.331, "c": 18.259}, "sites": [["Cr", "6c", 0, 0, 0.1664], ["Br", "18f", -0.0183, 0.3161, 0.0882]], "relaxed_in": "rev-vdW-DF2", "starting_structure": "a measured one from the Crystallography Open Database", "before_relaxation": {"space_group": "R-3", "cell": {"a": 6.26, "c": 18.2}, "sites": [["Cr", "6c", 0, 0, 0.1667], ["Br", "18f", 0, 0.3333, 0.0887]]}}, "measured": ["Measured at an unlisted temperature: a = 6.260 Å and c = 18.200 Å (Kongelige Norske Videnskapers Selskab, Forhandlinger 5, 42, 1932; COD 1010151). Cells that old were often given in kX units, and so may be 0.2% too short. The relaxed volume is 2.6% larger. In the measured cell, the relaxed fractional coordinates put every atom within 0.12 Å of its measured place."], "notes_on_the_results": {"notes": ["Relaxed CrBr₃: space group R-3, 8 atoms in the primitive cell, 26.40 Å³ per atom, 4.59 g/cm³", "Neighbours: Cr has 6 Br at 2.51 Å [CrBr₆ octahedron, angles 86 to 93°]. Br has 2 Cr at 2.51 Å (94° apart). The shortest Cr–Cr distance is 3.66 Å.", "The strongest bonds, judged by their lengths, form layers, and the shortest contact between those is Br–Br at 3.82 Å.", "DFT ends in this structure both from the starting structure and from a learned potential's guess.", "Formation energy: −0.794 eV per atom, from antiferromagnetic bcc Cr (space group Im-3m) and solid Br₂ (space group Cmce).", "Magnetism: undecided, since the lowest states are too close to rank with confidence. One has opposed spins and no net moment, and the results here are for another, which is ferromagnetic, with a net moment of 3.00 μB per formula unit (μ₀M = 0.331 T). The moments within atomic spheres, whose radii are about 0.4 of each atom's shortest bond and so grow with it, are Cr 2.80, Br −0.03 μB.", "This is the lowest state found from ten collinear starts. On the structure relaxed from parallel spins, rougher runs with fewer k-points give the states these energies in meV per Cr, by the share of Cr–Cr pairs that are opposed: parallel, 0; none at 3.66 Å and half at 6.08 Å, +1.0; none at 3.66 Å and all at 6.08 Å, +2.3; 1/3 at 3.66 Å and none at 6.08 Å, +7.3; all at 3.66 Å and all at 6.08 Å, +16.2. With each relaxed and with the full k-points, the best other state of short period lies 2.2 meV per Cr higher. An order that turns over less often, as with two layers up and two down, or unevenly, as with one spin in four, lies closer to parallel spins, at +1.0 meV per Cr with the full k-points, but isn't counted as the best other state. The gap depends on the order: in rev-vdW-DF2 and on the same k-points, the other state, with opposed spins and no net moment, has a gap that is 0.08 eV wider. In the rougher runs, an opposed order at +2.3 meV per Cr has a gap in rev-vdW-DF2 that is 0.19 eV wider than parallel spins'. The list leaves out further states, from +7.5 up.", "Band gap (rev-vdW-DF2): 1.33 eV, indirect, from the zone-boundary point k = (0.5, 0, 0.5) to a point near k = (0.16, 0.34, 0.96). Both edges belong to the majority spin. The least direct gap within one spin is 1.40 eV, at a point near k = (0.33, 0.13, 0.93). Here k is in the reciprocal axes of the conventional cell."]}, "run_times": {"this_calculation": ["VASP, rev-vdW-DF2 single point, 7 runs (8 atoms, light settings): from 21 s (25 k-points) to 63 s (4×4×4 k-mesh, spin-polarised) on 16 vCPUs, summing to 4.7 min.", "VASP, rev-vdW-DF2 single point, 7 runs (16 k-points, spin-polarised, light settings): from 44 s (16 atoms) to 3.4 min (32 atoms) on 32 vCPUs, summing to 11 min.", "The learned potential PET-OMat, finite-difference Hessian to precondition DFT's relaxation, 6 runs: from 7 s to 12 s (both of those: 8 atoms) on 4 vCPUs, summing to 61 s.", "VASP, rev-vdW-DF2 relaxation, 4 runs (8 atoms, spin-polarised): from 1.8 min (25 k-points, 3 steps) to 5.7 min (25 k-points, 8 steps) on 16 vCPUs (AMD EPYC), summing to 15 min.", "VASP, rev-vdW-DF2 relaxation, 2 runs (spin-polarised, 3 steps): 4.8 min (16 atoms, 50 k-points) and 28 min (32 atoms, 25 k-points) on 32 vCPUs (Intel Xeon).", "VASP, rev-vdW-DF2 single point with band energies (8 atoms, 100 k-points, bands at 150 k-points, spin-polarised): 5.0 min on 16 vCPUs (AMD EPYC).", "Together these used 30 vCPU-hours."]}}